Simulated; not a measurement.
{"formula": "CsMoF5", "space_group": "C2/c", "property": "Bader charges", "method": {"name": "r²SCAN+U (U = 2.7 eV on Mo), with Bader's analysis of the density", "program": "our DFT code", "known_error": "In our tests on over 100 crystals, our DFT code's and VASP's mean charges of an element differed by 0.01 e in the median, and by about 0.3 e at most, in perchlorates, where our DFT code's match a calculation with all the electrons."}, "notes": ["A Bader charge is not an oxidation state: in a salt it's usually smaller, and in an alloy it also counts how the atoms share the space.", "Our own script averages the atoms' charges, and gives any maximum of the density on a bond between two like atoms of a non-metal or metalloid to those atoms.", "The remaining notes are on the crystal's structure and ground state.", "The gap in r²SCAN+U may be too narrow, but a U on Mo or W can also open a gap in a crystal that is really a metal.", "r²SCAN+U can choose the wrong magnetic order, or give one to a crystal that really has none."], "caution": "The crystal's structure or ground state is in some doubt; see the notes after the results.", "structure": {"cell": {"a": 8.243, "b": 8.178, "c": 8.016, "beta": 92.55}, "sites": [["Cs", "4e", 0, 0.4619, 0.25], ["Mo", "4a", 0, 0, 0], ["F", "4e", 0, 0.0639, 0.25], ["F", "8f", -0.0545, 0.2232, 0.9457], ["F", "8f", 0.2276, -0.0524, 0.4965]], "relaxed_in": "r²SCAN+U (U = 2.7 eV on Mo)", "starting_structure": "a calculated one from the Alexandria database"}, "values": {"mean_charges_e": {"Cs": 0.95, "Mo": 2.63, "F": -0.72}, "mean_basin_volumes_Å3": {"Cs": 35.1, "Mo": 10.7, "F": 16.6}}, "ground_state": {"method": "r²SCAN+U", "program": "our DFT code", "energy_above_hull_meV_per_atom": 0, "magnetic_order": "antiferromagnetic"}, "notes_on_the_results": {"notes": ["The basins leave out 5% of the cell, where the density is under 0.001 electrons per bohr³.", "The remaining notes are on the crystal's structure and ground state.", "The crystal's relaxation moved far from the starting structure."]}, "run_times": {"this_property": ["Our DFT code, r²SCAN+U single point with Bader charges (14 atoms, 150 k-points, spin-polarised): 49 s on 16 vCPUs (Intel Xeon)."]}}